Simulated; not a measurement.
{"formula": "Sr2Ag3InGa4", "space_group": "P-4m2", "property": "Bader charges", "method": {"name": "r²SCAN, with Bader's analysis of the density", "program": "our DFT code", "known_error": "In our tests on over 100 crystals, our DFT code's and VASP's mean charges of an element differed by 0.01 e in the median, and by about 0.3 e at most, in perchlorates, where our DFT code's match a calculation with all the electrons."}, "notes": ["Sites are numbered by element in the order of the structure's list, and are given only where an element's atoms differ by 0.05 e or more.", "A Bader charge is not an oxidation state: in a salt it's usually smaller, and in an alloy it also counts how the atoms share the space.", "Our own script averages the atoms' charges, and gives any maximum of the density on a bond between two like atoms of a non-metal or metalloid to those atoms.", "Electrons between the atoms, as in an electride, count as an atom's unless the density has a maximum there."], "values": {"mean_charges_e": {"Sr": 1.4, "Ag": -0.68, "In": -0.07, "Ga": -0.17}, "charges_of_unlike_sites_e": {"Ag1": -0.51, "Ag2": -0.77, "Ga1": -0.01, "Ga2": -0.01, "Ga3": -0.33}, "mean_basin_volumes_Å3": {"Sr": 19.8, "Ag": 24.6, "In": 24.7, "Ga": 21.4}}, "structure": {"cell": {"a": 4.458, "c": 11.248}, "sites": [["Sr", "2g", 0, 0.5, 0.256], ["Ag", "1a", 0, 0, 0], ["Ag", "2g", 0, 0.5, 0.6276], ["In", "1b", 0.5, 0.5, 0], ["Ga", "1c", 0.5, 0.5, 0.5], ["Ga", "1d", 0, 0, 0.5], ["Ga", "2g", 0, 0.5, 0.8572]], "relaxed_in": "r²SCAN", "starting_structure": "a calculated one from the Alexandria database"}, "ground_state": {"method": "r²SCAN", "program": "our DFT code", "energy_above_hull_meV_per_atom": 40, "magnetic_order": "none"}, "run_times": {"this_property": ["Our DFT code, r²SCAN single point with Bader charges (10 atoms, 384 k-points): 43 s on 4 vCPUs (AMD EPYC)."]}}